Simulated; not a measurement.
{"formula": "CaLaRhPd", "space_group": "Amm2", "property": "orbital make-up of the electronic states", "method": {"name": "r²SCAN, with Löwdin's projections of the states", "program": "our DFT code", "known_error": "In our tests on 61 crystals, our DFT code and VASP agreed within 0.05 eV on a centre and 1 point on a share nine times in ten, but another choice of orbitals often changes a share by 10 to 60% of itself, and typically moves a centre by 0.1 eV, or by 0.3 for an early metal's d and 0.7 for a metal's p."}, "notes": ["Our DFT code projects the states on free atoms' orbitals, made orthogonal by Löwdin's method, and our own script averages over energy, so counts and shares are approximate.", "A shell's centre is the mean energy of the middle 80% of its filled states, over all its element's atoms, and its marks are the means around their 10% and 90% points. Its count includes its share of the bonds, so a formally empty shell has one too.", "Energies are from the Fermi level, and states are counted down to −12 eV, or −17 for La 5d. A shell may have gaps between its marks, so its centre is a mean and needn't be a level. Weight in a distant band can pull a mark far out, and the centre too.", "Densities of states are of both spins, and are converged to about 5%, except beside narrow peaks and in dips. Those at the Fermi level are averaged over about 0.1 eV, so beside a steep edge they take in its tail.", "The rest of the states lies in shells that aren't named, such as most elements' outer s, or in no orbital, as between the atoms. Most metals' empty p shells aren't projected on, so their neighbours' counts and shares take in part of that weight.", "The empty d shell of Ca is projected on for the shares, and not for the counts.", "The d shells of Ca and La are wide enough to take in part of the neighbours' states, so their weight in the filled states and at the Fermi level can be too high.", "The f shell of La is empty in the free atom, so its count is mixed in from other states, and its weight in the filled states and at the Fermi level depends much on the projection."], "values": {"filled_shells": {"La 5d": {"electrons_per_atom": 2.2, "centre_eV": -2.01, "lower_mark_eV": -3.4, "upper_mark_eV": -0.5}, "La 4f": {"electrons_per_atom": 0.2, "centre_eV": -1.57, "lower_mark_eV": -3.2, "upper_mark_eV": -0.4}, "Rh 4d": {"electrons_per_atom": 8.6, "centre_eV": -1.81, "lower_mark_eV": -3.2, "upper_mark_eV": -1.0}, "Pd 4d": {"electrons_per_atom": 9.5, "centre_eV": -2.87, "lower_mark_eV": -3.4, "upper_mark_eV": -1.5}}, "states_at_the_fermi_level_per_eV_per_atom": 0.17, "mean_states_per_eV_per_atom_in_ranges_from_the_fermi_level": {"−1.5 to 0 eV": 1.06, "−0.3 to 0 eV": 0.33, "0 to 0.3 eV": 0.19, "0 to 1.5 eV": 0.55}, "shares_at_the_fermi_level_percent": {"La 5d": 27, "Rh 4d": 15, "Ca 3d": 15, "Pd 4d": 7, "La 4f": 3, "the rest": 34}, "states_at_the_fermi_level_per_eV_per_atom_of_its_element": {"Ca 3d": 0.1, "La 5d": 0.19, "La 4f": 0.022, "Rh 4d": 0.1, "Pd 4d": 0.048}}, "structure": {"cell": {"a": 4.17, "b": 3.981, "c": 11.292}, "sites": [["Ca", "2a", 0, 0, 0], ["La", "2b", 0.5, 0, 0.2786], ["Rh", "2a", 0, 0, 0.7243], ["Pd", "2b", 0.5, 0, 0.5598]], "relaxed_in": "r²SCAN", "starting_structure": "a calculated one from the Alexandria database"}, "ground_state": {"method": "r²SCAN", "program": "our DFT code", "energy_above_hull_meV_per_atom": 36, "magnetic_order": "none"}, "notes_on_the_results": {"notes": ["Within 1.5 eV of the Fermi level the density of states, per eV and atom and averaged over about 0.1 eV, is highest (2.22) at −1.35 eV. It stays above half of that from −2.12 to −0.93 eV, which reaches beyond those 1.5 eV. Within 1.5 eV of the Fermi level it is lowest (0.14) at +0.05 eV."]}, "run_times": {"this_property": ["Our DFT code, r²SCAN single point with density of states, 2 runs (4 atoms, 900 k-points, 5,184-point k-mesh for the density of states): 31 s each on 16 vCPUs (AMD EPYC).", "Of these, the runs added for the analysis of the shells (methods run: r²SCAN) used 8.3 vCPU-minutes.", "Of these, the runs added for the analysis of the Fermi level (methods run: r²SCAN) used 8.3 vCPU-minutes.", "A calculation may also rest on runs that weren't added for it."]}}